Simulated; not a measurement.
{"material": "amorphous Ge₃₉Sb₂₇Se₃₄", "family": "infrared chalcogenide glasses", "design": {"base": "Se", "second": "Ge", "second_percent": 39, "third": "Sb", "third_percent": 27, "fourth": null, "fourth_percent": 0}, "nominal_atomic_percent": {"Ge": 39.0, "Sb": 27.0, "Se": 34.0}, "method": "A learned potential (a NEP) cooled 6 melts of about 100 atoms (starting temperature 1200 K) at 0.7 K/ps, under 0.3 GPa, and another, PET-MAD, annealed them. r²SCAN+rVV10 then relaxed each glass's atoms and volume at 0 K. The melts were cooled under a load, which was chosen to bring six trial glasses near their measured densities. So fast a quench leaves more disorder than a real glass has, and the composition may really crystallise or unmix. The cells were relaxed in r²SCAN+rVV10 at one k-point, without spin, first by VASP and then more tightly by our DFT code, which moved a cell's atoms by up to 0.49 Å. The density, the neighbours, the spectrum and HSE06's levels are our DFT code's, of the cells as it left them. The moduli, the formation energy and any dielectric constant are VASP's, of the cells as VASP had left them. A cell counts as relaxed if no force is over 0.15 eV/Å. A learned potential proposes how the ions follow a strain or a field, and directions in which it slides are pinned. That can leave one cell's modulus a fifth too high. The moduli are Voigt's averages, an upper bound. Neighbours are counted within 0.4 Å of the sum of their covalent radii but not across four-membered rings, and their means are over the atoms. The mean bond length averages each kind of bond's median. The formation energy is from the elements' crystals and molecules, whose runs had their own cutoff and k-meshes, with no correction. The electrons' responses are plain r²SCAN's. The spectrum is our DFT code's, of independent electrons on a 2×2×2 mesh, with the empty bands raised by HSE06's shift. Tauc's line is fitted where α is 100,000 to 400,000 per cm. The index is at 1550 nm, from that spectrum alone. The index leaves out the defects' absorption, below the Tauc gap or under 0.25 eV in r²SCAN. A nearly gapless cell's index can be a fifth from the others'. The gap between a cell's HSE06 levels is left out where its gap at Γ in r²SCAN+rVV10 is under 0.25 eV, as such a cell may have a lower state with spin. In plain r²SCAN the mean gap of the cells whose HSE06 gaps are given is 0.41 eV at Γ, but 0.09 eV on the spectrum's mesh, so a gap at Γ can overstate a cell's band gap.", "check_against_measurements": {"summary": "Against measurements on chalcogenide films and glasses, this method's mean error, and its root-mean-square error in a change, were: density 3% low and 4% (32 cases, and 1 with no value); Young's modulus 14% low and 20% (32 cases); index 7% high and 11% (18 cases); dielectric constant κ 4% high and 24% (8 cases, and 2 with no value); Tauc gap 22% low and 29% (27 cases). Over amorphous materials of all sorts, they were 1% high and 2% for 50 bond lengths, and 1% high and 13% for 53 coordination numbers. Between like materials the Tauc gap did no better than predicting no change. There were too few cases to judge dielectric constant κ. No formation energy or thermal conductivity was compared. The check didn't have our DFT code's relaxation, spectra and levels, so the errors with those are untested.", "properties": {"density": {"bar": "met", "least_change_taken_as_resolved": "10%"}, "Young's modulus": {"bar": "missed, with an error in a change of 20%, against a bar of 13% and 44% for predicting no change", "least_change_taken_as_resolved": "22%"}, "refractive index": {"bar": "missed, with an error in a change of 11%, against a bar of 3.5% and 22% for predicting no change", "least_change_taken_as_resolved": "13%"}, "mean bond length": {"bar": "missed, with an error in a change of 2.7% among films, against a bar of 2% and 22% for predicting no change", "least_change_taken_as_resolved": "4%"}, "mean coordination number": {"bar": "missed, with an error in a change of 13% (15% among films), against a bar of 10% and 69% for predicting no change", "least_change_taken_as_resolved": "17%"}}, "failed": {"Tauc gap, between like materials": "an error in a change of 29%, against a bar of 9% and 24% for predicting no change"}}, "density_g_per_cm3": {"mean": 5.261, "standard_error": 0.016, "cells": 6}, "youngs_modulus_gpa": null, "refractive_index": null, "tauc_gap_ev": {"mean": 0.451, "standard_error": 0.032, "cells": 6}, "mean_coordination": {"mean": 3.13, "standard_error": 0.013, "cells": 6}, "mean_bond_length_angstrom": {"mean": 2.578, "standard_error": 0.003, "cells": 6}, "formation_energy_ev_per_atom": {"mean": -0.028, "standard_error": 0.002, "cells": 6}, "reuss_lower_bound_on_youngs_modulus_gpa": null, "neighbours": {"Ge": {"Ge": {"number": 1.385, "median_distance_angstrom": 2.485}, "Sb": {"number": 0.936, "median_distance_angstrom": 2.697}, "Se": {"number": 1.526, "median_distance_angstrom": 2.438}}, "Sb": {"Ge": {"number": 1.352, "median_distance_angstrom": 2.697}, "Sb": {"number": 1.235, "median_distance_angstrom": 2.903}, "Se": {"number": 0.623, "median_distance_angstrom": 2.645}}, "Se": {"Ge": {"number": 1.75, "median_distance_angstrom": 2.438}, "Sb": {"number": 0.495, "median_distance_angstrom": 2.645}}}, "spectrum": {"note": "Near and below the gap it includes the defect states that so fast a quench leaves. There one cell's transition can dominate, and so coarse a mesh can exaggerate it. Points that those lowest transitions dominate are left out.", "photon_energy_ev": [1.0, 1.5, 2.0, 2.5, 3.0, 3.5], "epsilon_2": [7.921, 10.237, 12.528, 14.14, 14.726, 14.767]}, "each_cells_hse06_gap_between_levels_at_gamma_ev": [0.462, 0.653, 0.692, null, 0.624, 0.667], "hse06_shift_of_the_spectrum_ev": 0.264, "each_cells_refractive_index": [null, null, null, 4.596, 4.371, 4.347], "notes_on_the_results": {"why_null": "Values of refractive_index and each_cells_refractive_index that aren't known to be sound are left out. Values of youngs_modulus_gpa and reuss_lower_bound_on_youngs_modulus_gpa that aren't known to be sound are left out.", "remarks": ["Cell 1 gave no response to a field. As VASP had left it, its gap in r²SCAN is under 0.25 eV on the spectrum's finer mesh, which is too narrow for a finite field, and its response is left out.", "Cell 2 gave no response to a field. As VASP had left it, its gap in r²SCAN is under 0.25 eV on the spectrum's finer mesh, which is too narrow for a finite field, and its response is left out.", "Cell 3 gave no response to a field. As VASP had left it, its gap in r²SCAN is under 0.25 eV on the spectrum's finer mesh, which is too narrow for a finite field, and its response is left out.", "Cell 4 gave no response to a field. As VASP had left it, its gap in r²SCAN is under 0.25 eV, which is too narrow for a finite field.", "HSE06's highest filled and lowest empty levels at Γ may be a defect's.", "HSE06's shift is how much further apart it puts the six levels on each side of the gap, on average, than r²SCAN does.", "Tauc's line is fitted to the cells' mean r²SCAN spectrum of independent electrons, raised by HSE06's shift, where α is 100,000 to 400,000 cm⁻¹.", "The cells that have a spectrum have a mean density of 5.261 g/cm³."]}, "run_times": ["melt and quench on a learned NEP in LAMMPS, and an anneal on PET-MAD-S 1.6, 6 runs (97 to 103 atoms): 1,399 to 1,545 s each on 4 vCPUs (AMD EPYC).", "r²SCAN+rVV10 relaxation in our DFT code, 6 runs (97 to 103 atoms): 58 to 213 s each on 8 vCPUs (AMD EPYC, Intel Xeon).", "r²SCAN optical spectrum and HSE06 levels in our DFT code, 6 runs (97 to 103 atoms): 119 to 164 s each on 16 vCPUs (AMD EPYC, Intel Xeon)."]}